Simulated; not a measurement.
{"formula": "SrCu4As2", "space_group": "R-3m", "property": "band gap", "method": {"name": "HSE06, without phonons or spin–orbit coupling", "program": "dft", "known_error": "In our tests HSE06 closed several narrow gaps, of up to 0.3 eV, and an optical one of 0.75 eV. A zero can also be false where the real crystal has a lower symmetry."}, "structure": {"cell": {"a": 4.159, "c": 23.594}, "sites": [["Sr", "3a", 0, 0, 0], ["Cu", "6c", 0, 0, 0.1446], ["Cu", "6c", 0, 0, 0.4412], ["As", "6c", 0, 0, 0.2475]], "relaxed_in": "r²SCAN", "starting_structure": "a measured one from the Crystallography Open Database"}, "values": {"band_gap_eV": 0.0}, "ground_state": {"method": "r²SCAN", "program": "dft", "energy_above_hull_meV_per_atom": 28, "band_gap_eV": 0.0, "magnetic_order": "none"}, "run_times": {"this_property": ["HSE06 single point with band energies (7 atoms, 196 k-points, bands at 2 k-points): 84 s on 16 vCPUs (AMD EPYC)."]}}